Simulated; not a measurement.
{"property": "core-level binding energies and their shifts (XPS)", "surface": "bare cubic TaN(100), distorted", "species": "AsH3 (arsine), after a reaction on the surface. It is split into AsH2 (bonded to the surface's Ta) and H (bonded to the surface's Ta). Within the adsorbate 1 As–H bond opened.", "series": ["Core levels of the products of the adsorption of the hydrides of Ge, As, Se and Br on bare cubic TaN(100), distorted, changing the element", "Core levels of the products of the adsorption of the hydrides of group 15 on bare cubic TaN(100), distorted, changing the element", "Core levels of the products of the adsorption of the compounds MH3 on bare cubic TaN(100), distorted, changing the central atom M"], "slab": "The slab was cut from the bulk crystal, with 3 atomic layers. The lowest is held at the bulk's places. The best arrangements from annealing with the learned potential PET-MAD-S were at most 0.01 eV lower in DFT. Here its cell has 48 Ta, 48 N, As and 3 H in all, on 1.54 nm², which makes 0.65 of the added species per nm². Real cubic TaN has vacancies. This perfect, thin slab distorts, which lifts one top N in four and lowers the energy by about 0.17 eV for each top Ta. That pattern is this cell's, not a measured one, and an adsorbate can change it. The clean face is metastable, as a rearranged form of a slab of 64 atoms lies about 0.9 eV lower in r²SCAN+rVV10.", "definition": "A binding energy is the energy that takes one electron out of that atom's core shell, with the other electrons relaxed and the nuclei held, as in the main line of an X-ray photoelectron spectrum (XPS). It counts from the Fermi level. For a shift from a gas, the clean face's work function is added. A shift is this line less the other, so that a positive one is a higher binding energy. Its initial-state part is the change in the depth of the shell's Kohn–Sham level without a hole, and its final-state part is the rest, which is negative where the hole is better screened. Satellites, multiplets and vibrations are left out.", "method": "Plane-wave PAW DFT in VASP 6.6.1, in r²SCAN, RPBE and PBEsol, all on that one structure, with a cutoff of 450 eV, real-space projectors, Gaussian smearing of 0.15 eV, a Γ-centred 3×3 mesh, and the Coulomb kernel cut off across the vacuum. The PAW files are Ta_pv, N_GW, As_GW and H. Each energy is the difference of two self-consistent total energies, with and without the hole (ΔSCF). The hole is spherical and has no spin, and the rest of the core is frozen. The runs have no spin. The electron goes to the Fermi level. Our own classical correction, for a charge and its mirror image with the calculated dipole, takes out the repulsion of the hole's periodic images. Charges are Bader's, from critic2, and count the hole's own. They're only a rough guide to a shift, since a hole makes its atom's basin swell, and the border between two atoms of one element moves easily. So a species' gain of Bader electrons overstates what the hole draws from the slab, most of all where its atom is bonded to the surface. A bond here is a distance within about 0.4 Å of the sum of two covalent radii.", "scale": "The calculation gives only differences, so each functional is made to match one measured line of each element, which no shift depends on: As 3d5/2 at 41.7 eV from the Fermi level in arsenic (as given by the X-Ray Data Booklet); Ta 4f7/2 at 21.6 eV from the Fermi level in tantalum (as given by the X-Ray Data Booklet); N 1s at 405.52 eV in NH3 gas (as given by Jana and Herbert, 2023).", "known_errors": "Our lab check was on faces of metals, clean and with atoms or small molecules. r²SCAN missed 19 measured shifts of the substrate's own top atoms by 0.07 eV on average, or 20% of their mean size (RPBE by 0.06 eV and PBEsol by 0.06 eV), and by 0.1 at most, and had the right sign in 15 of the 15 of 0.2 eV or more. It missed 34 binding energies by 0.20 eV on average, or 0.05% (RPBE by 0.26 eV and PBEsol by 0.27 eV), and by 0.7 at most. In a change of those from one species or surface to another it missed by 0.29 eV, or 23% of the changes' mean size. That met our own marks. It had no case like this one, with such a species on this sort of substrate, so these values' errors may be larger. The scale of As and Ta is set in a metallic crystal, and carries over to other materials less well. On such scales r²SCAN's binding energies of gases were off from measurements by -0.1 to +0.1 eV for Sn, -1.2 to -0.3 eV for Ti, -1.1 to -0.3 eV for Cr, +0.3 to +0.4 eV for Fe and +0.2 to +0.9 eV for Co (at most 0.3%), and no other element was tested. A distance between such a line and another element's has that error too, and shifts between like compounds should be surer. On the molecules by which we chose the PAW files, r²SCAN's shifts differed on average from those of all-electron PySCF, whose whole core relaxes, by 0.07 eV for As (3%; 3 molecules; 0.03 eV in the final-state part alone), 0.19 eV for Ta (6%; 3 molecules; 0.07 eV in the final-state part alone) and 0.04 eV for N (1%; 8 molecules; 0.02 eV in the final-state part alone). In tests on Al, Cu or Ru, a line moved by 0.02 eV on average and 0.07 at most with the holes twice as far apart, at the same coverage (6 holes, in PBEsol); by 0.01 eV on average and 0.02 at most with a finer k-mesh (6 holes, in PBEsol); by 0.04 eV on average and 0.14 at most with a cutoff of 600 eV and exact projectors (6 holes, in r²SCAN). At the top of a tall species the holes' distance moved one by 0.11 eV. No thicker slab of a metal was tested. No shift of a surface species from a free molecule was checked against measurements, and such a one also has the error of the face's vacuum level. The lines are for this coverage, and include the field of the species in the other cells. In three PBEsol tests outside metals, a quarter of the coverage moved a line by 0.14 to 0.37 eV, or 14 to 27% of the species' change to the vacuum level. A line also depends on its structure: bonds 0.02 Å shorter moved one molecule's Hf 4f by 0.22 eV.", "substrate": {"about": "Its own lines are of a hole in a supercell of 128 atoms of the bulk crystal, at the slab's calculated lattice. The scales' crystals have lattices of their own, so even a pure metal's line can differ a little from the one that sets its scale.", "doubt": "Ta's levels in the clean slab's middle lie 0.8 eV higher than the bulk's, from the Fermi level in r²SCAN. So the slab is probably too thin, or too distorted, and its lines and shifts may be off by as much.", "binding_energy_eV": {"Ta 4f7/2": {"r²SCAN": 24.02, "RPBE": 23.92, "PBEsol": 23.89}, "N 1s": {"r²SCAN": 398.42, "RPBE": 398.45, "PBEsol": 398.64}}, "clean_face's_work_function_eV": {"r²SCAN": 3.28, "RPBE": 3.18, "PBEsol": 3.49}, "work_function_with_the_species_in_r²SCAN_eV": 3.59}, "lines": [{"line": "As 3d5/2", "atom": "As1", "which_is": "As in AsH2, bonded to 2 H, and to 2 Ta of the surface", "atoms_like_it_with_itself": 1, "bond_lengths_ang": {"H": [1.5, 1.51], "surface Ta": [2.69, 2.69]}, "height_over_the_clean_face's_outermost_heavy_atom_ang": 1.7, "binding_energy_eV": {"r²SCAN": 41.85, "RPBE": 41.87, "PBEsol": 41.81}, "shifts": [{"from": "free AsH3's As bonded to 3 H", "eV": {"r²SCAN": -3.82, "RPBE": -3.86, "PBEsol": -3.61}, "initial-state_part_in_r²SCAN_eV": -0.53, "final-state_part_in_r²SCAN_eV": -3.29}], "in_r²SCAN": {"bader_charge_without_and_with_the_hole_e": [0.03, -0.04], "species'_gain_of_bader_electrons_with_the_hole": 0.64, "correction_for_the_hole's_images_already_included_eV": -0.02}}, {"line": "Ta 4f7/2", "atom": "Ta2", "which_is": "surface Ta bonded to 5 N, and to As of the species", "atoms_like_it_with_itself": 2, "bond_lengths_ang": {"N": [2.19, 2.23, 2.24, 2.28, 2.36], "species As": [2.69]}, "height_over_the_clean_face's_outermost_heavy_atom_ang": -0.6, "binding_energy_eV": {"r²SCAN": 23.72, "RPBE": 23.59, "PBEsol": 23.56}, "shifts": [{"from": "the substrate's own line", "eV": {"r²SCAN": -0.3, "RPBE": -0.33, "PBEsol": -0.33}, "initial-state_part_in_r²SCAN_eV": -0.4, "final-state_part_in_r²SCAN_eV": 0.1}], "in_r²SCAN": {"bader_charge_without_and_with_the_hole_e": [1.77, 1.26], "correction_for_the_hole's_images_already_included_eV": 0.0}}, {"line": "Ta 4f7/2", "atom": "Ta3", "which_is": "surface Ta bonded to H and 5 N", "atoms_like_it_with_itself": 1, "bond_lengths_ang": {"H": [1.78], "N": [2.11, 2.21, 2.22, 2.28, 2.36]}, "height_over_the_clean_face's_outermost_heavy_atom_ang": -0.5, "binding_energy_eV": {"r²SCAN": 23.86, "RPBE": 23.67, "PBEsol": 23.6}, "shifts": [{"from": "the substrate's own line", "eV": {"r²SCAN": -0.16, "RPBE": -0.25, "PBEsol": -0.29}, "initial-state_part_in_r²SCAN_eV": -0.32, "final-state_part_in_r²SCAN_eV": 0.16}], "in_r²SCAN": {"bader_charge_without_and_with_the_hole_e": [2.01, 1.48], "correction_for_the_hole's_images_already_included_eV": 0.0}}], "agreement_of_the_functionals": {"shifts_whose_sign_they_agree_on": 3, "shifts_whose_sign_they_disagree_on": 0, "their_mean_span": "0.14 eV, or 10% of the shifts' mean size"}, "clean_face's_top_atoms'_binding_energies_in_r²SCAN_eV": ["Ta bonded to 5 N, 0.7 Å deep: 23.85"], "structure": {"about": "In Å, with z along the outward normal. The atoms with lines are numbered, and the rest of the species and the slab's nearest atoms follow.", "cell_ang": [[12.409, 0.0, 0.0], [0.0, 12.409, 0.0], [0.0, 0.0, 18.0]], "atoms": ["As1 0.00 0.00 0.00", "Ta2 -0.16 1.41 -2.29", "Ta3 -3.18 -1.59 -2.27", "H -1.07 -0.02 1.06", "H 1.23 0.00 0.87", "H -3.27 -1.71 -0.49", "N -1.84 0.03 -2.12", "N -1.58 -3.10 -2.13", "N -4.76 -3.16 -2.26", "N 1.57 0.00 -2.36", "N -1.60 3.11 -2.09", "N -0.11 1.71 -4.55", "N -4.80 0.01 -2.31", "N -3.15 -1.35 -4.61", "N 1.48 3.11 -2.29", "Ta -0.16 -1.40 -2.29", "Ta -1.47 -0.03 -4.32", "Ta -1.79 -3.09 -4.42", "Ta -4.53 -3.06 -4.48", "Ta 1.32 0.01 -4.53", "Ta -3.17 1.66 -2.46", "Ta -3.08 -4.73 -2.43", "Ta -1.79 3.10 -4.42", "Ta -4.90 -0.02 -4.48", "Ta -6.43 -1.63 -2.43", "Ta 1.59 3.07 -4.52", "Ta 3.14 1.66 -2.42", "Ta -0.22 4.77 -2.40"]}, "run_times": ["the ground state of a slab in VASP, in PBEsol and then RPBE and then r²SCAN (100 atoms): 1,685 s on 16 vCPUs (AMD EPYC).", "a core hole of a slab in VASP, in PBEsol and then RPBE and then r²SCAN, 3 runs (100 atoms): 1,800 to 2,552 s each on 16 vCPUs (AMD EPYC, Intel Xeon)."]}